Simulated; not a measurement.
{"formula": "TiNb2Ge2", "space_group": "P4/mbm", "property": "electric field gradients and quadrupole couplings", "method": {"name": "r²SCAN", "program": "dft", "known_error": "In our tests on 74 crystals, 83 quadrupole couplings of various elements lay typically 10% from the measured ones, and within 25% four times in five, though small ones can be far off."}, "notes": ["The gradients are for atoms at rest. Vzz is the tensor's principal value of largest size. A coupling is the size of eQVzz/h, for the isotope's tabulated quadrupole moment Q (Stone, IAEA, INDC(NDS)-0833, 2021)."], "caution": "Some of these results are doubtful; see the notes after them.", "values": {"sites": {"Ti": {"Vzz_1e21_V_per_m2": -1.29, "asymmetry": 0.0, "isotope": "49Ti", "quadrupole_coupling_size_MHz": 7.68, "highest_NQR_line_MHz": 1.65}, "Nb": {"Vzz_1e21_V_per_m2": 1.93, "asymmetry": 0.94, "Vzz_axis": "along c", "isotope": "93Nb", "quadrupole_coupling_size_MHz": 14.9, "highest_NQR_line_MHz": 2.3}, "Ge": {"Vzz_1e21_V_per_m2": 5.62, "asymmetry": 0.16, "isotope": "73Ge", "quadrupole_coupling_size_MHz": 26.6, "highest_NQR_line_MHz": 4.43}}}, "structure": {"cell": {"a": 6.776, "c": 3.575}, "sites": [["Ti", "2a", 0, 0, 0], ["Nb", "4h", 0.1694, 0.6694, 0.5], ["Ge", "4g", 0.3671, 0.8671, 0]], "relaxed_in": "r²SCAN", "starting_structure": "a calculated one from the Alexandria database"}, "ground_state": {"method": "r²SCAN", "program": "dft", "energy_above_hull_meV_per_atom": 21, "magnetic_order": "none"}, "notes_on_the_results": {"notes": ["By Löwdin's projections, Nb's d orbitals hold 4.50 electrons, and dxy + dx²−y² − (dxz + dyz)/2 − dz² is +0.05, with z along the axis of Vzz. These counts move charge from anions to cations, so they compare only between sites with like neighbours, and to about 0.03 electron. A positive imbalance makes Vzz more positive, but uneven p orbitals, which aren't counted, often outweigh it.", "At Ti and Ge, a coarser mesh of k-points may change the gradient by up to a quarter, or by 0.04 × 10²¹ V/m² where it is small.", "Where the asymmetry is near 1, Vzz's sign and axis say little."]}, "run_times": {"this_property": ["r²SCAN single point with electric field gradients (10 atoms, 2,400 k-points): 16 s on 16 vCPUs (AMD EPYC).", "r²SCAN single point with electric field gradients (10 atoms, 1,152 k-points): 17 s on 4 vCPUs (AMD EPYC).", "r²SCAN single point (10 atoms, 576 k-points): 16 s on 4 vCPUs (AMD EPYC).", "Together these used 6.5 vCPU-minutes."]}}